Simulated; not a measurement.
{"formula": "K2Pb(SO4)2", "space_group": "R-3m", "property": "point defect", "of": {"defect": "Tl on Pb's site"}, "method": {"name": "HSE06 supercell at one k-point, with the atoms held where r²SCAN left them after a search in PBEsol, and corrected for its size", "program": "VASP 6.6.1, with our DFT code for the band gap and the permittivities, and pydefect 0.10.1 for the correction", "known_error": "Only two deep acceptors' levels were checked, which were 0.06 and 0.13 eV deeper than measured."}, "notes": ["Charges from +1 to −1 were calculated, in a supercell of 78 atoms whose images lie 10.9 Å apart. There, at one mean-value k-point, away from Γ, VASP relaxed nine defect structures with PBEsol, and then, with r²SCAN, the best at each charge that the defect held. A relaxation stops, often at its first step in the second functional, once it is predicted to gain under 4 meV more in the first or 8 meV in the second, and that gain is counted. One that runs out of steps may have up to 50 meV left. The size correction (after Kumagai and Oba) uses a static permittivity of 8 to 45 by axis.", "Spin–orbit coupling is left out, and could move a level in the 6p shell of Tl by half an eV or more, though hardly one in its 6s shell.", "Only the nearest neighbours are listed, so longer bonds may be left out.", "In such a compound of Pb, HSE06's gap may be too wide as well as too narrow, and the levels' depths err with it.", "The remaining notes are on the crystal's structure and ground state.", "The gap in r²SCAN is typically 20 to 30% too narrow, by our tests.", "With spin–orbit coupling a gap in r²SCAN is usually too narrow, so it needn't be nearer the real one than the gap without."], "caution": "Some of these results are doubtful; see the notes after them.", "values": {"host_band_gap_eV": 6.07, "stable_charges": null, "transition_levels": [{"charges": "+1/-1", "above_valence_band_eV": null, "below_conduction_band_eV": null}]}, "structure": {"cell": {"a": 5.495, "c": 20.831}, "sites": [["K", "6c", 0, 0, 0.2019], ["Pb", "3a", 0, 0, 0], ["S", "6c", 0, 0, 0.4022], ["O", "6c", 0, 0, 0.3315], ["O", "18h", 0.1471, 0.8529, 0.5734]], "relaxed_in": "r²SCAN", "starting_structure": "a measured one from the Crystallography Open Database"}, "ground_state": {"method": "r²SCAN", "program": "our DFT code", "energy_above_hull_meV_per_atom": 0, "magnetic_order": "none"}, "notes_on_the_results": {"notes": ["VASP then ran HSE06 on three of the defect's structures and on the perfect cell, with the atoms held. Those are the states that were stable in r²SCAN or might become so, and the hybrid hasn't tested any other charge. The valence-band top is the perfect cell's highest level, moved by r²SCAN's step from its k-point to the true top, and the gap of 6.1 eV is HSE06's by our DFT code. These values leave out spin–orbit coupling, which narrows the ground state's gap by 0.72 eV.", "The study in r²SCAN has these doubts. At a charge of +1, but for the move of the valence-band top to HSE06's, holes are bound hardly more deeply than in the perfect crystal, if at all, and may lie on the host. So that charge isn't counted. Whether a charge more positive than −1 is stable isn't known, since that turns on an energy that this method can't give. The hybrid ran only on its structures, so a level beside a charge of +1 isn't settled here either.", "As the Fermi level rises through the gap, the defect's charge seems to go from +1 to −1. (+1/−1) isn't settled, and came out 1.75 eV above the valence-band top and 4.31 eV below the conduction-band bottom. It takes more than one electron at once (negative U), and there the charge 0 lies 0.26 eV higher.", "Counting from the valence-band top, the study from r²SCAN's energies, in the same gap, has (+1/−1) at 1.77 eV. Not all of that study's levels are settled.", "At a charge of −1, it has 12 O at 2.79 to 3.26 Å, where Pb had 12 O at 2.63 to 3.17 Å. At a charge of +1, it has 12 O at 2.32 to 3.32 Å, where Pb had 12 O at 2.63 to 3.17 Å.", "The remaining notes are on the crystal's structure and ground state.", "Learned potentials relaxed some other structures of this formula and put them higher, and DFT didn't calculate them, so one may still be lower."]}, "run_times": {"this_property": ["Our DFT code, r²SCAN single point, 2 runs (13 atoms): 7 s (108 k-points) and 9 s (245 k-points) on 4 vCPUs (AMD EPYC).", "Our DFT code, HSE06 single point with band energies (13 atoms, 36 k-points, bands at 3 k-points): 33 s on 16 vCPUs (AMD EPYC).", "Our DFT code, r²SCAN single point with band energies (13 atoms, 108 k-points, bands at 4 k-points): 6 s on 4 vCPUs (AMD EPYC).", "Our DFT code, r²SCAN DFPT Γ-point phonons, permittivity and Born charges with their ground state (13 atoms, 108 k-points, further k-points of its own for the field's response): 24 s on 16 vCPUs (AMD EPYC).", "pydefect, finite-size charge corrections, 10 runs: 2 to 4 s each on 4 vCPUs, summing to 31 s.", "Its runs, timed or not, include those on the perfect crystal, and the semilocal search for the defect's structures."]}}